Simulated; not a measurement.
{"title": "HF adding across the Ti–O back bond of (*O)₃TiF, on α-cristobalite SiO₂(101) with 4.9 single silanols per nm²", "sort": "addition across a back bond", "process": "chemical etching, by neutral molecules or atoms in a vacuum, with no ions, light or solvent", "equation": "(*O)₃TiF + HF(g) → (*O)₂TiF₂···*OH", "notation": "A star marks an atom that is bound to the rest of the solid, a dot a dangling bond, and (g) one molecule or atom in the gas.", "surface": "α-cristobalite SiO₂(101) with 4.9 single silanols per nm². Ti took the place of the reacting Si atom. On the reacting Ti atom, F took the place of OH.", "molecules": ["HF, hydrogen fluoride"], "series": [{"series": "A molecule breaks one of a surface atom's bonds (the proton's relay: none; the surface: α-cristobalite SiO₂(101) with 4.9 single silanols per nm²; the site: 1; the bond: to *O (a back bond); the atom's end groups: F; the atom's bonds to the solid: 3; the reacting element: Ti)", "what_changes": "the etchant", "here": "HF"}, {"series": "A molecule breaks one of a surface atom's bonds (the etchant: HF; the surface: α-cristobalite SiO₂(101) with 4.9 single silanols per nm²; the site: 1; the bond: to *O (a back bond); the atom's end groups: F; the atom's bonds to the solid: 3; the reacting element: Ti)", "what_changes": "the proton's relay", "here": "none"}, {"series": "A molecule breaks one of a surface atom's bonds (the etchant: HF; the proton's relay: none; the surface: α-cristobalite SiO₂(101) with 4.9 single silanols per nm²; the site: 1; the bond: to *O (a back bond); the atom's end groups: F; the atom's bonds to the solid: 3)", "what_changes": "the reacting element", "here": "Ti"}, {"series": "A molecule breaks one of a surface atom's bonds (the etchant: HF; the proton's relay: none; the surface: α-cristobalite SiO₂(101) with 4.9 single silanols per nm²; the site: 1; the atom's end groups at first: F; the reacting element: Ti; the kind of bond: one to the solid; the earlier steps' gas: HF)", "what_changes": "the number of earlier steps on that atom", "here": "0, (*O)₃TiF, bond to *O (a back bond)"}], "method": {"slab": "The slab was cut from the bulk crystal, with two sheets of tetrahedra. Its lowest layers are held at the bulk's places, and their cut bonds are capped with H. Its top was annealed with the learned potential PET-MAD-S 1.6, and r²SCAN+rVV10 then chose among several forms. For this record DFT relaxed all but the 40 held atoms of the slab's 111 (TiSi₃₁H₁₅O₆₃F), in a periodic cell of 12.86 by 12.86 Å at 99° (1.63 nm²) that is 22.5 Å high. The cell's sides and the held atoms' places were set beforehand, with our DFT code, another plane-wave PAW code.", "dft": "Plane-wave PAW DFT in VASP 6.6.1, with a cutoff of 500 eV, the Γ point alone, Gaussian smearing of 0.01 eV and a dipole correction. Each gas is one molecule in a box, at the same cutoff. The PAW datasets are VASP's F_GW_new, H_GW, O_GW_new, Si and Ti_sv_GW, whose projectors are applied in real space on slabs. Structures were converged on r²SCAN+rVV10's own forces, to 0.03 eV/Å unless a doubt says otherwise, by our optimiser, in which a learned potential only chooses the next point. Each energy is then a single point from a fresh start, with its total moment held at a whole number. Where a closed shell on a slab had orbitals that polarise easily, or a narrow gap, a start with opposed moments was tried too, and a triplet if that won, if the gap was narrow or, in r²SCAN+rVV10, if one atom had filled and empty levels close together. A molecule with a small gap was tried at other total moments. Other methods began from r²SCAN+rVV10's moments, and on a slab kept an open shell's total. The lowest state is given, and that search can miss a lower one. The values in HSE06-D3(BJ), rev-vdW-DF2 and RPBE are such single points on r²SCAN+rVV10's structures, and not those methods' own minima or saddles. RPBE has no dispersion term, so can put a state that dispersion binds, as it does a large adsorbed molecule, far too high. Short launches in RPBE start each run, seed its spins, and print the charges of r²SCAN+rVV10's orbitals, which they then hold still. Their energies and forces, of which VASP can warn, aren't used. HSE06's exact exchange is on VASP's coarser grid (PRECFOCK = Fast), which by an estimate puts about 1% of such cases off by 0.02 to 0.05 eV, or over 10% of a small value.", "search": "Paths were searched with the potential PET-MAD (PET-MAD-S 1.6, learned from r²SCAN without spin), with D3(BJ) added. From 3 choices of reacting atoms it relaxed 169 poses with the bonds half made, tried to climb from 19 of them to saddles, and drove the bonds from 16 other starts, and found 30 paths, repeats included. 6 of the lowest paths were then tried in DFT. The record gives one that runs downhill from the gas if there is one, and otherwise the lowest, preferring those without side reactions. Each saddle has a negative curvature in DFT, and was followed down on both sides. A lower path, or another reaction altogether, may exist. Any barrier between the gas and the path's start wasn't searched for in DFT. Beside those counts, a second search from 31 new starts, with another learned potential, offered DFT two further paths. The lowest product was also sought by a second search, from new starts. Adsorbed forms were then sought again, by 270 relaxations on PET-MAD, this time also keeping those in which a proton passes to a base. DFT relaxed 1 of the new forms, which gave the adsorbed complex. That further search for adsorbed forms also began on O atoms within 5.8 Å of the reacting atom, as it did in only a few like steps.", "clusters": "A value “on a cluster” is the slab's in HSE06-D3(BJ), plus the named method's less HSE06-D3(BJ)'s on H6F2O3SiTi, which is cut from each structure around the reacting atoms, with H on its 5 cut bonds. A gas is its own cluster. Those runs are PySCF's, all-electron and scalar-relativistic (X2C), with density fitting and no counterpoise correction. The functionals are in x2c-TZVPPall with added diffuse functions, and the VV10 and rVV10 terms are evaluated on densities that were converged without them. CCSD(T) is on restricted Hartree–Fock orbitals in x2c-TZVPPall, with a frozen core, and without the empty natural orbitals that MP2 and HSE06 hardly fill. MP2 adds those orbitals and the step to x2c-QZVPPall with diffuse functions, without extrapolating. Whatever the cluster leaves out, such as most of a molecule's binding by dispersion, stays the hybrid's. As a test of the cut, the change from r²SCAN+rVV10 to HSE06-D3(BJ) in the barrier differs by 0.04 eV between cluster and slab, or 7% of that value. In six steps of deposition, ωB97M-V's values on a cluster lay a mean 0.07 eV (6%) from its values on the whole slab in our DFT code, mostly binding more, and 0.19 eV (25%) for one adsorption.", "zero_point_terms": "They are harmonic, from the vibrations of 8 atoms at and around the reacting bonds, with all the others held. DFT's are from central differences of 0.03 Å, which soften the turning of an X–H, so that a free H₂'s or HF's reads up to about 200i cm⁻¹. "}, "known_errors": ["Where 17 saddles from the same search were set against experiments, mostly for small molecules on silicon and metals, r²SCAN+rVV10's energy from the gas was off by 0.38 eV on average (70% of their mean size), and too low in 16. Against seven measured activation energies of eliminations from silanes, halodisilanes and germanes in the gas, r²SCAN+rVV10 with zero-point terms was off by 0.18 eV on average (8%), and missed our mark on the changes between like reactions (0.28 eV off, or about 100% of their mean size). On those molecules ωB97M-V (7%) and CCSD(T) (5%) met our marks. The highest step of one atom's removal didn't predict the measured activation energies of eight whole etches of Si and SiO₂, and missed our mark. Three of those, all by halogens or their atoms, had a stage for which no path to a stable product was found, and the other five were off by 0.8 eV on average (about 80%). These checks, and any counts of repeated searches, are from calculations in our DFT code, another code. The quickest 26 of 28 steps that were searched afresh in both codes had the same sort of outcome, though in one a search found only a part of the path. Their r²SCAN+rVV10 barriers and other energies differed by a mean 0.018 eV (under 2%), and by at most 0.05 eV but for two reaction energies (0.13 and 0.28 eV), whose searches probably found different products. The other 2 weren't compared.", "In a random 44 steps with a whole barrier, a harder search from another seed moved that by a mean 0.04 eV (3%), and lowered no highest saddle by over 0.05 eV, but in two it found only a barrier 0.3 or 0.5 eV (5 or 48%) higher. Of eight with a partial or stray path, it lowered one by 1.05 eV (75% of those barriers' mean). Of 11 with no barrier, it gave a saddle in one. ", "Energies are electronic ones, extrapolated to no smearing, with no zero-point, thermal or entropy terms and no spin–orbit coupling. They hold for this slab and coverage, and the slab's size wasn't varied for this case.", "A lower adsorbed form may still lie nearby. "], "reacting_bonds": {"mechanism_searched": "The reacting Ti atom gains F, and its O gains H. The learned potential found no product in which those two stay apart, so they may keep a dative bond (···).", "site_and_mechanism": "directly", "bonds_to_form": ["Ti81–F112", "O85–H113"], "bonds_to_break": ["F112–H113"], "bonds_free_to_break_or_stay": ["Ti81–O85"]}, "outcome": "One saddle was found on the path.", "values": [{"quantity": "barrier", "definition": "The energy of the saddle less that of the adsorbed complex. The path itself starts 0.27 eV above the latter, and no barrier between those two was calculated.", "eV": {"r²SCAN+rVV10": 0.49, "CCSD(T) on a cluster": 0.65, "HSE06-D3(BJ)": 0.61, "rev-vdW-DF2": 0.52, "RPBE": 0.66, "ωB97M-V on a cluster": 0.62}, "agreement": "The slab's 3 methods with dispersion span 0.12 eV, or 24% of r²SCAN+rVV10's value.", "zero_point_term_to_add_eV": {"r²SCAN+rVV10": -0.07}}, {"quantity": "saddle's energy from the gas", "definition": "The energy of the saddle less that of the reactants apart. It's negative where the saddle lies below the gas's level.", "eV": {"r²SCAN+rVV10": -0.19, "CCSD(T) on a cluster": 0.04, "HSE06-D3(BJ)": 0.0, "rev-vdW-DF2": -0.09, "RPBE": 0.31, "ωB97M-V on a cluster": 0.01}, "agreement": "The slab's 3 methods with dispersion span 0.19 eV, or 100% of r²SCAN+rVV10's value. RPBE, without dispersion, has the opposite sign to r²SCAN+rVV10. CCSD(T) on a cluster has the opposite sign to r²SCAN+rVV10.", "zero_point_term_to_add_eV": {"r²SCAN+rVV10": 0.01}}, {"quantity": "reverse barrier", "definition": "The energy of the saddle less that of the path's end.", "eV": {"r²SCAN+rVV10": 0.43, "CCSD(T) on a cluster": 0.47, "HSE06-D3(BJ)": 0.43, "rev-vdW-DF2": 0.35, "RPBE": 0.33, "ωB97M-V on a cluster": 0.49}, "agreement": "The slab's 3 methods with dispersion span 0.08 eV, or 19% of r²SCAN+rVV10's value.", "zero_point_term_to_add_eV": {"r²SCAN+rVV10": -0.11}}, {"quantity": "adsorption energy", "definition": "The energy of the adsorbed complex less that of the reactants apart. It's negative where the gas binds, before it reacts. Only places near the reacting sites were searched.", "eV": {"r²SCAN+rVV10": -0.68, "CCSD(T) on a cluster": -0.61, "HSE06-D3(BJ)": -0.61, "rev-vdW-DF2": -0.62, "RPBE": -0.34, "ωB97M-V on a cluster": -0.61}, "agreement": "The slab's 3 methods with dispersion agree on the sign, and span 0.07 eV, or 10% of r²SCAN+rVV10's value. RPBE, without dispersion, has the same sign as r²SCAN+rVV10.", "zero_point_term_to_add_eV": {"r²SCAN+rVV10": 0.08}}, {"quantity": "reaction energy", "definition": "The energy of the path's end less that of the reactants apart. It's negative where the step releases energy. The product is the minimum in which this path ends, and may not be the lowest.", "eV": {"r²SCAN+rVV10": -0.62, "CCSD(T) on a cluster": -0.42, "HSE06-D3(BJ)": -0.43, "rev-vdW-DF2": -0.44, "RPBE": -0.02, "ωB97M-V on a cluster": -0.49}, "agreement": "The slab's 3 methods with dispersion agree on the sign, and span 0.19 eV, or 31% of r²SCAN+rVV10's value.", "zero_point_term_to_add_eV": {"r²SCAN+rVV10": 0.11}}, {"quantity": "reaction energy to the lowest product found", "definition": "The same equation's energy, to the lowest product of a separate search over sites and conformers, which a learned potential proposed and DFT relaxed. No path to that product was calculated. This case's series take this value. Its route or site: directly. In it O57 is bonded to H113, Si53 and Ti81; Ti81 is bonded to F111, O78, O85, F112 and O57; F112 is bonded to Ti81; H113 is bonded to O57.", "eV": {"r²SCAN+rVV10": -1.0, "HSE06-D3(BJ)": -0.82, "rev-vdW-DF2": -0.86, "RPBE": -0.5}, "agreement": "The slab's 3 methods with dispersion agree on the sign, and span 0.18 eV, or 18% of r²SCAN+rVV10's value. RPBE, without dispersion, has the same sign as r²SCAN+rVV10."}], "rate_constants": {"about": "log₁₀ of rates in s⁻¹ over one saddle at one site, by harmonic transition-state theory. Each takes its method's energies, and r²SCAN+rVV10's quantum vibrations of the atoms that the zero-point terms cover, with those under 50 cm⁻¹ raised to that. The spread is that of the methods with dispersion. It isn't the whole error, since tunnelling, other paths, anharmonic motion and the other atoms' entropy are left out. None is given where a barrier is too low for the theory, or from a molecule that the method binds by under 3kT. They haven't been checked against measurements, and aren't rates of growth or etching.", "tables": [{"of": "From the gas over the saddle. It's for a free site and an ideal gas at 1 Torr, and holds while adsorbed molecules mostly desorb again. None is given where they would mostly fill the site.", "rates": [{"celsius": 25, "log10_per_second": {"r²SCAN+rVV10": null, "CCSD(T) on a cluster": 2.1, "HSE06-D3(BJ)": 2.9, "rev-vdW-DF2": 4.4, "RPBE": -2.4, "ωB97M-V on a cluster": 2.7}}, {"celsius": 250, "log10_per_second": {"r²SCAN+rVV10": 4.5, "CCSD(T) on a cluster": 2.3, "HSE06-D3(BJ)": 2.7, "rev-vdW-DF2": 3.6, "RPBE": -0.3, "ωB97M-V on a cluster": 2.6}, "spread_in_decades": 2.2}, {"celsius": 600, "log10_per_second": {"r²SCAN+rVV10": 3.8, "CCSD(T) on a cluster": 2.4, "HSE06-D3(BJ)": 2.7, "rev-vdW-DF2": 3.2, "RPBE": 0.9, "ωB97M-V on a cluster": 2.6}, "spread_in_decades": 1.4}]}, {"of": "From the adsorbed complex over the saddle. The molecule can desorb instead, so this doesn't rank gases by how readily they react.", "rates": [{"celsius": 25, "log10_per_second": {"r²SCAN+rVV10": 5.3, "CCSD(T) on a cluster": 2.5, "HSE06-D3(BJ)": 3.1, "rev-vdW-DF2": 4.7, "RPBE": 2.4, "ωB97M-V on a cluster": 3.0}, "spread_in_decades": 2.8}, {"celsius": 250, "log10_per_second": {"r²SCAN+rVV10": 8.3, "CCSD(T) on a cluster": 6.7, "HSE06-D3(BJ)": 7.1, "rev-vdW-DF2": 7.9, "RPBE": 6.7, "ωB97M-V on a cluster": 7.0}, "spread_in_decades": 1.6}, {"celsius": 600, "log10_per_second": {"r²SCAN+rVV10": 9.9, "CCSD(T) on a cluster": 8.9, "HSE06-D3(BJ)": 9.1, "rev-vdW-DF2": 9.7, "RPBE": 8.9, "ωB97M-V on a cluster": 9.1}, "spread_in_decades": 1.0}]}, {"of": "Backwards from the path's end over the saddle.", "rates": [{"celsius": 25, "log10_per_second": {"r²SCAN+rVV10": 7.3, "CCSD(T) on a cluster": 6.6, "HSE06-D3(BJ)": 7.4, "rev-vdW-DF2": 8.6, "RPBE": 9.0, "ωB97M-V on a cluster": 6.2}, "spread_in_decades": 2.4}, {"celsius": 250, "log10_per_second": {"r²SCAN+rVV10": 9.8, "CCSD(T) on a cluster": 9.4, "HSE06-D3(BJ)": 9.8, "rev-vdW-DF2": 10.5, "RPBE": 10.7, "ωB97M-V on a cluster": 9.1}, "spread_in_decades": 1.4}, {"celsius": 600, "log10_per_second": {"r²SCAN+rVV10": 11.0, "CCSD(T) on a cluster": 10.8, "HSE06-D3(BJ)": 11.0, "rev-vdW-DF2": 11.5, "RPBE": 11.6, "ωB97M-V on a cluster": 10.6}, "spread_in_decades": 0.9}]}]}, "notes": ["Where two minima follow each other on the path, the saddle between them wasn't located. They can differ in conformation or in bonding."], "states": {"about": "All of these are r²SCAN+rVV10's, unless a key names another method. An atom's number is its place in the cell, and a bonded neighbour is any atom within about 1.3 times the sum of the covalent radii, which at a saddle can be a mere contact. Energies count from the surface before the step, with any arriving gas far away. An imaginary wavenumber is from DFT's curvature along a direction that the optimiser's model gave, so its size is roughly a lower limit. Stiff vibrations are the harmonic ones above 1300 cm⁻¹, of the atoms around the reacting bonds alone. A slab's gap and edges are those of the whole thin slab at its k-points, surface states and underside included, so they aren't the material's own. Where a molecule has no bound empty level, its LUMO is a state of its box. The dipole is the whole cell's, and is positive where its positive end is on top. Bader's charges are from VASP's smooth valence density, in basins that critic2 found, and in tests lay up to 0.23 e from those of our DFT code (about 6% of Si's, and 10% of H's). ", "in_order": [{"state": "the surface before the step", "is": "a minimum", "lengths_Å": {"Ti81–O85": 1.79}, "bonded_neighbours_Å": {"Ti81": "F111 1.76, O85 1.79, O57 1.80, O78 1.80", "O85": "Si61 1.62, Ti81 1.79"}, "bader_charges_e": {"Ti81": 2.33, "O85": -1.37}, "gap_eV": {"r²SCAN+rVV10": 4.96, "HSE06-D3(BJ)": 6.39}, "band_edges_from_the_vacuum_eV": {"r²SCAN+rVV10": {"highest_filled": -8.26, "lowest_empty": -3.3}, "HSE06-D3(BJ)": {"highest_filled": -9.16, "lowest_empty": -2.77}}, "dipole_e_Å": -0.08, "angles_deg": {"Ti81–O85–Si61": 143}}, {"state": "the arriving gas", "is": "a molecule of HF", "lengths_Å": {"F112–H113": 0.92}, "stiff_vibrations_per_cm": [4055], "bonded_neighbours_Å": {"F112": "H113 0.92", "H113": "F112 0.92"}, "bader_charges_e": {"F112": -0.77, "H113": 0.77}, "homo_lumo_gap_eV": {"r²SCAN+rVV10": 9.72, "HSE06-D3(BJ)": 10.73}}, {"state": "the adsorbed complex", "is": "a minimum off the path, the lowest that was found with the gas whole, which may lie at another site", "energy_eV": -0.68, "lengths_Å": {"F112–H113": 0.95, "H113–O97": 1.66, "F112–H102": 1.84}, "stiff_vibrations_per_cm": [3383], "bonded_neighbours_Å": {"O97": "H101 0.97, Si73 1.64", "H102": "O98 0.97", "F112": "H113 0.95", "H113": "F112 0.95"}, "bader_charges_e": {"O97": -1.49, "H102": 0.69, "F112": -0.8, "H113": 0.77, "sum over the atoms from the gas": -0.03}, "gap_eV": {"r²SCAN+rVV10": 4.89, "HSE06-D3(BJ)": 6.32}, "dipole_e_Å": -0.28}, {"state": "the path's start", "is": "a minimum", "energy_eV": -0.41, "lengths_Å": {"Ti81–F112": 2.8, "O85–H113": 3.29, "F112–H113": 0.94, "Ti81–O85": 1.79}}, {"state": "intermediate 1", "is": "a minimum", "energy_eV": -0.33, "lengths_Å": {"Ti81–F112": 2.5, "O85–H113": 2.16, "F112–H113": 0.93, "Ti81–O85": 1.83}}, {"state": "the saddle", "is": "a saddle", "energy_eV": -0.19, "lengths_Å": {"Ti81–F112": 2.09, "O85–H113": 1.26, "F112–H113": 1.1, "Ti81–O85": 1.97}, "angles_deg": {"H113–F112–Ti81": 76, "O85–Ti81–F112": 66, "F112–H113–O85": 139, "Ti81–O85–H113": 78}, "imaginary_wavenumber_per_cm": 364, "stiff_vibrations_per_cm": [1842], "bonded_neighbours_Å": {"Ti81": "O78 1.78, O57 1.79, O85 1.97, F111 1.79, F112 2.09", "O85": "H113 1.26, Si61 1.62, Ti81 1.97", "F112": "H113 1.10, Ti81 2.09", "H113": "F112 1.10, O85 1.26"}, "bader_charges_e": {"Ti81": 2.35, "O85": -1.45, "F112": -0.74, "H113": 0.71, "sum over the atoms from the gas": -0.03}, "gap_eV": {"r²SCAN+rVV10": 4.51, "HSE06-D3(BJ)": 5.95}, "dipole_e_Å": -0.25}, {"state": "the path's end", "is": "a minimum", "energy_eV": -0.62, "lengths_Å": {"Ti81–F112": 1.82, "O85–H113": 0.97, "F112–H113": 1.9, "Ti81–O85": 2.19}, "stiff_vibrations_per_cm": [3669], "bonded_neighbours_Å": {"Ti81": "F111 1.79, F112 1.82, O78 1.80, O57 1.80, O85 2.19", "O85": "H113 0.97, Si61 1.65, Ti81 2.19", "F112": "Ti81 1.82", "H113": "O85 0.97"}, "bader_charges_e": {"Ti81": 2.37, "O85": -1.48, "F112": -0.67, "H113": 0.71, "sum over the atoms from the gas": 0.04}, "gap_eV": {"r²SCAN+rVV10": 4.53, "HSE06-D3(BJ)": 5.99}, "dipole_e_Å": -0.22}]}, "structures": {"about": "Positions in Å of the reacting groups and the atoms that hold them, with the vacuum along +z. The minima and saddles are r²SCAN+rVV10's. The slab is periodic in its plane, so two bonded atoms may be printed a cell apart.", "the path's start": "O57 5.21 11.03 11.76; Si61 7.47 14.10 11.85; O78 3.51 13.16 12.44; Ti81 5.01 12.33 13.00; O85 6.47 13.37 12.88; F111 4.81 11.56 14.58; F112 4.39 14.58 14.54; H113 3.91 15.14 13.96", "the saddle": "O57 5.25 11.10 11.71; Si61 7.45 14.11 11.84; O78 3.51 13.16 12.46; Ti81 4.86 12.20 13.08; O85 6.43 13.38 12.88; F111 4.10 11.04 14.21; F112 5.44 13.15 14.84; H113 6.15 13.53 14.10", "the path's end": "O57 5.30 11.10 11.74; Si61 7.48 14.15 11.80; O78 3.53 13.18 12.51; Ti81 4.77 12.06 13.18; O85 6.41 13.46 12.85; F111 3.71 10.82 13.93; F112 5.48 12.43 14.81; H113 6.64 13.54 13.79"}, "run_times": ["search for the lowest product with the learned potential PET-MAD and D3(BJ), 2 runs (113 atoms): 308 to 446 s each on 16 vCPUs (AMD EPYC).", "search for the step's paths with the learned potential PET-MAD and D3(BJ) (113 atoms): 3,632 s on 16 vCPUs (AMD EPYC).", "starts for a second search with the learned potential PET-MAD and D3(BJ) (113 atoms): 327 s on 8 vCPUs (AMD EPYC).", "searches for saddles and their ends with a learned potential, and not DFT (113 atoms): 74 s on one shared H100.", "single points on a second search's paths with the learned potential PET-MAD and D3(BJ) (113 atoms): 110 s on 4 vCPUs (AMD EPYC).", "first guesses at the step's saddles with the learned potential PET-MAD and D3(BJ) (113 atoms): 349 s on 16 vCPUs (AMD EPYC).", "relaxations with a learned potential, and not DFT (113 atoms): 65 s on one shared H100.", "checks of the proposed structures with the learned potential PET-MAD and D3(BJ) (113 atoms): 33 s on 8 vCPUs (AMD EPYC).", "search for adsorbed complexes with the learned potential PET-MAD and D3(BJ), 2 runs (113 atoms): 705 to 730 s each on 16 vCPUs (AMD EPYC).", "single points of a molecule or a capped cluster in HSE06-D3(BJ), ωB97M-V, r²SCAN+rVV10, in a triple-zeta basis, in PySCF, 5 runs (2 to 13 atoms): 10 to 107 s each on 8 vCPUs (AMD EPYC, Intel Xeon).", "CCSD(T) of a molecule or a capped cluster in a triple-zeta basis, with MP2 in a quadruple-zeta one, in PySCF, 4 runs (11 to 13 atoms): 185 to 537 s each on 16 vCPUs (AMD EPYC, Intel Xeon).", "CCSD(T) of a molecule or a capped cluster in a triple-zeta basis, with MP2 in a quadruple-zeta one, in PySCF (2 atoms): 10 s on 8 vCPUs (AMD EPYC)."]}